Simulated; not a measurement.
{"formula": "HgCd4S5", "space_group": "R3m", "property": "Seebeck coefficient against doping and temperature", "of": {"carriers": "electrons"}, "method": {"name": "Boltzmann equation at a constant relaxation time, on r²SCAN's bands with spin–orbit coupling and without rVV10", "program": "The DFT code and BoltzTraP2 26.3.1", "known_error": "In our tests on 18 doped crystals with gaps under 1 eV in r²SCAN, it missed 76 measured coefficients by 24 μV/K in the median, and nine in ten by under 100."}, "notes": ["BoltzTraP2 interpolated the bands from 66 k-points that symmetry leaves distinct, and misses further points near the edges by about 3 meV.", "Each mass is that of one parabolic band with as many electrons and the same conductivity or Seebeck coefficient.", "The values without an axis are for grains of all orientations side by side.", "While one sign of carrier conducts, the coefficient depends on how the relaxation time changes with energy, and not on its length. The second set of values has scattering in proportion to the density of states, which in doped crystals missed measurements by more, nearly always falling short, and sometimes had the wrong sign.", "The highest power factor is sought among the dopings of 10¹⁷ to 10²¹ per cm³ that give the coefficient the carriers' own sign, and leave the Fermi level within 0.5 eV of the gap.", "Doping only moves the Fermi level in the static crystal's bands, which is crude at 10²¹ per cm³. Phonon drag and polarons are left out, and whether the crystal can be so doped or so heated isn't calculated.", "The remaining notes are on the crystal's structure and ground state.", "Without spin–orbit coupling, a narrow gap in r²SCAN+rVV10 of a compound of Sb, Te, Hg or Tl can be too wide as well as too narrow."], "caution": "Some of these results are doubtful; see the notes after them.", "structure": {"cell": {"a": 4.144, "c": 50.699}, "sites": [["Hg", "3a", 0, 0, 0], ["Cd", "3a", 0, 0, 0.1997], ["Cd", "3a", 0, 0, 0.3999], ["Cd", "3a", 0, 0, 0.5995], ["Cd", "3a", 0, 0, 0.7999], ["S", "3a", 0, 0, 0.0503], ["S", "3a", 0, 0, 0.2497], ["S", "3a", 0, 0, 0.45], ["S", "3a", 0, 0, 0.6494], ["S", "3a", 0, 0, 0.8499]], "relaxed_in": "r²SCAN+rVV10", "starting_structure": "a calculated one from the Alexandria database"}, "values": {"net_doping_per_cm3": [1e+18, 1e+19, 1e+20, 1e+21], "seebeck_coefficient_microvolt_per_K": {"300 K": [-233, -83, -23, null], "600 K": [-326, -149, -45, null], "900 K": [-381, -198, -66, null]}, "seebeck_coefficient_with_scattering_by_density_of_states_microvolt_per_K": {"300 K": [-181, -45, -2, null], "600 K": [-264, -93, -8, null], "900 K": [-316, -133, -18, null]}, "seebeck_coefficient_by_axis_microvolt_per_K": {"a": {"300 K": [-234, -84, -28, null], "600 K": [-328, -152, -53, null], "900 K": [-385, -204, -75, null]}, "c": {"300 K": [-232, -82, -3, null], "600 K": [-321, -143, -14, null], "900 K": [-371, -184, -28, null]}}, "conductivity_over_relaxation_time_1e18_per_ohm_m_s": {"300 K": [0.2, 1.8, 11, null], "600 K": [0.18, 1.7, 10, null], "900 K": [0.16, 1.5, 10, null]}, "conductivity_over_relaxation_time_by_axis_1e18_per_ohm_m_s": {"a": {"300 K": [0.22, 1.9, 13, null], "600 K": [0.19, 1.8, 12, null], "900 K": [0.18, 1.6, 12, null]}, "c": {"300 K": [0.18, 1.5, 7.0, null], "600 K": [0.16, 1.4, 6.6, null], "900 K": [0.14, 1.2, 6.0, null]}}, "undoped_seebeck_coefficient_microvolt_per_K": {"600 K": -624, "900 K": -412}, "undoped_seebeck_coefficient_with_scattering_by_density_of_states_microvolt_per_K": {"600 K": -767, "900 K": -507}, "undoped_seebeck_coefficient_by_axis_microvolt_per_K": {"a": {"600 K": -561, "900 K": -374}, "c": {"600 K": -805, "900 K": -526}}, "undoped_conductivity_over_relaxation_time_1e18_per_ohm_m_s": {"600 K": 0.00053, "900 K": 0.019}, "undoped_conductivity_over_relaxation_time_by_axis_1e18_per_ohm_m_s": {"a": {"600 K": 0.00059, "900 K": 0.021}, "c": {"600 K": 0.00042, "900 K": 0.014}}, "undoped_carriers_of_each_sign_per_cm3": {"600 K": 2600000000000000.0, "900 K": 1e+17}, "fermi_level_above_the_conduction_band_bottom_eV": {"300 K": [0.0, 0.12, 0.42, null], "600 K": [-0.06, 0.09, 0.42, null], "900 K": [-0.15, 0.05, 0.4, null]}, "conductivity_mass_in_electron_masses": {"300 K": [0.14, 0.16, 0.26, null], "600 K": [0.16, 0.17, 0.27, null], "900 K": [0.18, 0.19, 0.28, null]}, "seebeck_mass_in_electron_masses": {"300 K": [0.13, 0.14, 0.16, null], "600 K": [0.13, 0.14, 0.16, null], "900 K": [0.14, 0.15, 0.16, null]}, "highest_power_factor_over_relaxation_time_1e10_W_per_m_K2_s": {"300 K": 1.4, "600 K": 3.7, "900 K": 6.4}, "doping_at_that_power_factor_per_cm3": {"300 K": 4e+18, "600 K": 1e+19, "900 K": 2e+19}, "seebeck_coefficient_at_that_power_factor_microvolt_per_K": {"300 K": -134, "600 K": -137, "900 K": -145}, "gap_of_these_bands_eV": 0.93}, "ground_state": {"method": "r²SCAN+rVV10", "program": "dft", "energy_above_hull_meV_per_atom": 12, "magnetic_order": "none"}, "notes_on_the_results": {"notes": ["The bands have a gap of 0.93 eV, against a gap of 0.97 eV without spin–orbit coupling.", "Within 0.3 eV of their bottom, the conduction bands have minima at Γ (one valley).", "The undoped values hang on the gap, and the coefficient above all on the assumption that electrons and holes have the same relaxation time. At 600 K they hold only for a perfect crystal, since a real one's defects can outnumber so few carriers. At 600 K the coefficient can be tens of μV/K off, since the sums count no state over 18 kT from the Fermi level. At 300 K the gap is too wide for the sums to give them.", "A null Seebeck coefficient at one doping is where the Fermi level would lie over 0.5 eV beyond the gap, which wasn't calculated."]}, "run_times": {"this_property": ["r²SCAN single point, 2 runs (10 atoms): 8 s (49 k-points) and 19 s (196 k-points) on 4 vCPUs (Intel Xeon 6975P-C).", "r²SCAN single point with band energies, 2 runs (10 atoms, 121 k-points): 9 s (bands at 3 k-points) and 16 s (bands at 72 k-points) on 4 vCPUs (AMD EPYC).", "r²SCAN+SOC single point with band energies, 4 runs (10 atoms, 100 k-points): from 13 s (bands at 3 k-points) to 24 s (bands at 38 k-points) on 16 vCPUs (AMD EPYC), summing to 76 s.", "BoltzTraP2, band interpolation and Boltzmann transport (10 atoms, 28 bands, 66 irreducible k-points): 11 s on 4 vCPUs (AMD EPYC).", "BoltzTraP2, band interpolation and search for valleys (10 atoms, 28 bands, 66 irreducible k-points): 11 s on 4 vCPUs (AMD EPYC).", "Together these used 25 vCPU-minutes."]}}